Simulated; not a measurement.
{"formula": "Ca2RhSi2", "space_group": "C2/m", "property": "electric field gradients and quadrupole couplings", "method": {"name": "r²SCAN", "program": "dft", "known_error": "In our tests on 74 crystals, 83 quadrupole couplings of various elements lay typically 10% from the measured ones, and within 25% four times in five, though small ones can be far off."}, "notes": ["The gradients are for atoms at rest. Vzz is the tensor's principal value of largest size. A coupling is the size of eQVzz/h, for the isotope's tabulated quadrupole moment Q (Stone, IAEA, INDC(NDS)-0833, 2021). A site's number counts its element's sites in the structure's order."], "caution": "Some of these results are doubtful; see the notes after them.", "structure": {"cell": {"a": 10.837, "b": 4.269, "c": 10.256, "beta": 119.94}, "sites": [["Ca", "4i", 0.0072, 0, 0.1783], ["Ca", "4i", 0.187, 0, 0.6069], ["Rh", "4i", 0.273, 0, 0.1215], ["Si", "4i", 0.3464, 0, 0.9389], ["Si", "4i", 0.5001, 0, 0.6202]], "relaxed_in": "r²SCAN", "starting_structure": "a calculated one from the Open Quantum Materials Database"}, "values": {"sites": {"Ca1": {"Vzz_1e21_V_per_m2": -0.95, "asymmetry": 0.26, "Vzz_axis": "towards a neighbouring Rh", "isotope": "43Ca", "quadrupole_coupling_size_MHz": 0.933, "highest_NQR_line_MHz": 0.199}, "Ca2": {"Vzz_1e21_V_per_m2": -1.13, "asymmetry": 0.07, "Vzz_axis": "towards a neighbouring Si", "isotope": "43Ca", "quadrupole_coupling_size_MHz": 1.12, "highest_NQR_line_MHz": 0.239}, "Rh": {"Vzz_1e21_V_per_m2": -5.16, "asymmetry": 0.46}, "Si1": {"Vzz_1e21_V_per_m2": 3.69, "asymmetry": 0.59}, "Si2": {"Vzz_1e21_V_per_m2": 1.69, "asymmetry": 0.71}}}, "ground_state": {"method": "r²SCAN", "program": "dft", "energy_above_hull_meV_per_atom": 49, "magnetic_order": "none"}, "notes_on_the_results": {"notes": ["At Rh, Si1 and Si2, a coarser mesh of k-points may change the gradient by up to a quarter, or by 0.04 × 10²¹ V/m² where it is small."]}, "run_times": {"this_property": ["r²SCAN single point with electric field gradients, 2 runs (10 atoms): 11 s (900 k-points) and 24 s (2,160 k-points) on 16 vCPUs (AMD EPYC)."]}}